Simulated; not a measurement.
{"reaction": "ZrCl3(acac) → ZrCl2(acac) + Cl", "what": "Loss of Cl from (acetylacetonato)trichlorozirconium as a radical, in the gas", "ligands": {"acac": "acetylacetonato"}, "about": "Each species is calculated as one uncharged molecule in vacuum, in its lowest form found, whatever its form in a real solid, liquid or vapour. Molecules are chosen to fill series, and some have never been made.", "series": ["Loss of Cl from MCl3(acac) as a radical, in the gas", "Loss of Cl from ZrCl3Z as a radical, in the gas"], "method": {"program": "The DFT code, in Gaussian basis sets, with all electrons and scalar relativity (X2C).", "structures": "Shapes, conformers and spins were searched with the learned potential OrbMol-v2. The lowest few of each spin were then relaxed in PBE0-D3(BJ), which also gave the harmonic vibrations. That used x2c-TZVPPall on C and H, and the energies' basis on other atoms.", "energies": "Single points on those structures, each with a search for lower electronic states, in x2c-TZVPPall (quadruple zeta from K on) with added diffuse functions, and with no counterpoise correction. Open shells are unrestricted, and so is a singlet where that lowers it. Each species has the spin that is lowest in ωB97M-V, which is the main method. ωB97M(2) is a double hybrid. Its second-order term can fail badly for a partly filled d shell, above all in the first row.", "CCSD(T)": "On restricted Hartree–Fock orbitals, in x2c-TZVPPall, plus MP2's change on going to x2c-QZVPPall with added diffuse functions. Hf to Hg instead have cc-pwCVTZ-PP and cc-pwCVQZ-PP, with core potentials. The valence is correlated, with any shells just under it, and the rest is frozen. It isn't extrapolated to a complete basis.", "thermal_terms": "An ideal gas at 1 bar, of rigid rotors with PBE0-D3(BJ)'s unscaled harmonic vibrations. The entropy of modes under about 100 cm⁻¹ is damped by Grimme's formula. Only one conformer counts, so entropies and free energies of floppy molecules are rough. All the methods share these terms, and the spin–orbit shift.", "charges_and_bond_orders": "Intrinsic charges and spin populations come from the DFT code's own form of intrinsic atomic orbitals, and bond orders are Wiberg–Mayer indices in similar orbitals.", "spin_orbit_coupling": "Its shift is that of self-consistent two-component PBE0, in a triple-zeta basis with spin–orbit core potentials on heavy atoms. A light degenerate radical has its first-order lowering instead, and a free F, Cl or Br atom has its hydride's shift plus that lowering (an atom's from the DFT code's built-in PBE atom)."}, "check_against_measurements": "This reaction counts as unchecked, as the check had too few cases like it. On 30 measured transition metals' bond enthalpies (nearly all to F, Cl or methyl, and none of them to Zr or Hf), ωB97M-V is off by a mean of 18 kJ/mol (4.8%), and passes the marks that were set beforehand.", "check_of_the_search": "Of 139 random reactions that were searched again, with 2.5 times the effort and other random starts, 0 of 263 species and 2 of 32 saddles came out over 4 kJ/mol lower. The largest fall in a barrier was 41 kJ/mol (13%). The reaction enthalpies moved by a mean of 0.1 kJ/mol (0.04%). That leaves out 1 whose repeat hadn't ended.", "products_less_reactants": {"enthalpy_at_298_K_kJ_per_mol": {"ωB97M-V": 418.6, "PBE0-D3(BJ)": 395.9, "r²SCAN-D4": 397.6, "ωB97M(2)": 414.5, "CCSD(T)": 401.9}, "agreement": "The 5 values agree on its sign. They span 23 kJ/mol, or 5% of ωB97M-V's.", "its_parts_kJ_per_mol": {"ωB97M-V electronic energy": 428.8, "spin–orbit shift": -3.7, "PBE0-D3(BJ) zero-point energy": -7.2, "heating to 298 K": 0.7}, "PBE0-D3(BJ)_entropy_at_298_K_J_per_mol_K": 121, "ωB97M-V_Gibbs_energy_at_1_bar_kJ_per_mol": {"298 K": 383, "500 K": 356, "700 K": 330}, "D3(BJ)_dispersion's_part_of_PBE0's_value_kJ_per_mol": 9.5}, "the_broken_bond_in_PBE0-D3(BJ)": {"ligand": "Cl", "distances_Å": {"Zr–Cl": 2.369}, "bond_order": 0.94, "relaxed_force_constant_N_per_m": 206, "ligand's_intrinsic_charge_e": -0.39, "ligand's_Bader_charge_e": -0.65, "electronic_energy_to_part_the_unrelaxed_fragments_kJ_per_mol": 510, "their_relaxation_afterwards_kJ_per_mol": {"the rest": -104, "the ligand": 0}}, "ceilings_on_the_rate": {"method": "A rough ceiling, as no path was searched: the equilibrium constant, times the rate at which the two products would rejoin if every collision of hard spheres 5 Å across did so, and at most kT/h. A barrier to rejoining, a change of spin or the need to line up makes the real rate lower, perhaps by powers of ten. It's the forward rate alone, in the high-pressure limit, so a small molecule at a reactor's pressure can be far slower, and a surface far faster. The rates aren't checked against measurements, and an error of 10 kJ/mol changes one 8-fold at 300 °C. The methods share their entropies, whose error can be tenfold too, and isn't in the spread.", "200 °C": {"log10_of_the_rate_per_s": {"ωB97M-V": -29.9, "PBE0-D3(BJ)": -27.4, "r²SCAN-D4": -27.6, "ωB97M(2)": -29.5, "CCSD(T)": -28.1}, "spread_across_methods_in_powers_of_ten": 2.5, "in_ωB97M-V": {"set_by": "the products' parting", "ΔH_kJ_per_mol": 419, "log10_of_the_prefactor_of_exp(−ΔH/RT)_per_s": 16.3}}, "300 °C": {"log10_of_the_rate_per_s": {"ωB97M-V": -21.8, "PBE0-D3(BJ)": -19.7, "r²SCAN-D4": -19.9, "ωB97M(2)": -21.4, "CCSD(T)": -20.3}, "spread_across_methods_in_powers_of_ten": 2.1, "in_ωB97M-V": {"set_by": "the products' parting", "ΔH_kJ_per_mol": 419, "log10_of_the_prefactor_of_exp(−ΔH/RT)_per_s": 16.4}}, "400 °C": {"log10_of_the_rate_per_s": {"ωB97M-V": -16.1, "PBE0-D3(BJ)": -14.4, "r²SCAN-D4": -14.5, "ωB97M(2)": -15.8, "CCSD(T)": -14.8}, "spread_across_methods_in_powers_of_ten": 1.8, "in_ωB97M-V": {"set_by": "the products' parting", "ΔH_kJ_per_mol": 419, "log10_of_the_prefactor_of_exp(−ΔH/RT)_per_s": 16.4}}}, "species": [{"species": "ZrCl3(acac)", "name": "(acetylacetonato)trichlorozirconium", "formula": "C5H7Cl3O2Zr", "spin": "singlet", "starts_relaxed": {"by the learned potential": 24, "by DFT, until clearly higher": 1}, "in_PBE0-D3(BJ)": {"bonds_to_the_centre": [{"ligand": "Cl", "count": 2, "distances_Å": {"Zr–Cl": 2.347}, "bond_order": 0.99, "relaxed_force_constant_N_per_m": 211, "ligand's_intrinsic_charge_e": -0.37}, {"ligand": "Cl", "count": 1, "distances_Å": {"Zr–Cl": 2.369}, "bond_order": 0.94, "relaxed_force_constant_N_per_m": 206, "ligand's_intrinsic_charge_e": -0.39}, {"ligand": "acac", "count": 1, "binds": "by 2 of its 2 possible donor atoms", "distances_Å": {"Zr–O": [2.062, 2.127]}, "sum_of_those_bonds'_orders": 1.12, "ligand's_intrinsic_charge_e": -0.29}], "angles_degrees": {"Cl–Zr–Cl": [99, 116], "Cl–Zr–O": [88, 89, 121, 165], "O–Zr–O": [77]}, "centre's_charge_e": {"intrinsic": 1.41, "Bader": 2.52}, "dipole_moment_D": 7.89, "highest_filled_level_eV": -8.01, "orbital_gap_eV": 5.31, "zero_point_energy_kJ_per_mol": 306.0, "entropy_at_298_K_J_per_mol_K": 512, "strongest_harmonic_infrared_bands_[cm⁻¹,km/mol]": [[375, 204], [409, 138], [1411, 134], [1588, 547], [1645, 682]], "atoms_Å": "Zr 0.000 0.000 0.000; Cl -1.802 -0.218 -1.488; Cl 1.970 0.913 -0.891; Cl -0.762 1.873 1.234; C 1.385 -4.139 -0.920; C 0.919 -3.037 -0.033; O 0.671 -1.929 -0.593; C 0.767 -3.234 1.345; C 0.332 -2.226 2.187; C 0.172 -2.447 3.650; O 0.037 -1.044 1.777; H 2.283 -3.812 -1.448; H 0.622 -4.328 -1.678; H 1.593 -5.055 -0.371; H 0.995 -4.202 1.764; H 0.790 -1.726 4.189; H -0.865 -2.245 3.929; H 0.441 -3.458 3.946"}}, {"species": "ZrCl2(acac)", "name": "(acetylacetonato)dichlorozirconium", "formula": "C5H7Cl2O2Zr", "spin": "doublet", "⟨S²⟩_in_ωB97M-V": 0.774, "starts_relaxed": {"by the learned potential": 24, "by DFT, until clearly higher": 1}, "in_PBE0-D3(BJ)": {"bonds_to_the_centre": [{"ligand": "Cl", "count": 2, "distances_Å": {"Zr–Cl": 2.37}, "bond_order": 0.9, "relaxed_force_constant_N_per_m": 213, "ligand's_intrinsic_charge_e": -0.43}, {"ligand": "acac", "count": 1, "binds": "by 2 of its 2 possible donor atoms", "distances_Å": {"Zr–O": [1.933, 1.934]}, "sum_of_those_bonds'_orders": 1.9, "ligand's_intrinsic_charge_e": -0.6}], "angles_degrees": {"Cl–Zr–Cl": [115], "Cl–Zr–O": [113], "O–Zr–O": [88]}, "centre's_charge_e": {"intrinsic": 1.45, "Bader": 2.43}, "centre's_intrinsic_spin_population": 0.27, "dipole_moment_D": 4.11, "highest_filled_level_eV": -4.88, "orbital_gap_eV": 2.61, "zero_point_energy_kJ_per_mol": 298.8, "entropy_at_298_K_J_per_mol_K": 468, "strongest_harmonic_infrared_bands_[cm⁻¹,km/mol]": [[381, 83], [408, 133], [612, 48], [1526, 62], [3035, 59]], "atoms_Å": "Zr 0.000 0.000 0.000; Cl -2.283 -0.584 -0.249; Cl 0.376 2.256 0.622; C 2.661 -1.581 -2.960; C 2.076 -1.449 -1.604; O 1.083 -0.552 -1.503; C 2.493 -2.178 -0.500; C 1.987 -2.100 0.789; C 2.480 -2.912 1.928; O 0.987 -1.257 1.088; H 3.064 -0.621 -3.299; H 3.459 -2.320 -2.974; H 1.894 -1.877 -3.681; H 3.299 -2.881 -0.662; H 3.289 -3.572 1.621; H 1.671 -3.518 2.346; H 2.840 -2.264 2.733"}}, {"species": "Cl", "name": "chlorine atom", "formula": "Cl", "smiles": "[Cl]", "spin": "doublet", "⟨S²⟩_in_ωB97M-V": 0.752}], "run_times": ["search over shapes, conformers and spins, with the learned potential OrbMol-v2, 2 runs (17 to 18 atoms): 101 to 111 s each on 4 vCPUs (AMD EPYC).", "PBE0-D3(BJ) relaxations and vibrations, in the DFT code, 2 runs (17 to 18 atoms): 384 to 485 s each on 8 vCPUs (AMD EPYC).", "single points in four functionals, with PBE0's charges and bond orders, in the DFT code, 2 runs (17 to 18 atoms): 232 to 303 s each on 8 vCPUs (AMD EPYC).", "PBE0-D3(BJ) relaxations and vibrations, in the DFT code (1 atoms): 5 s on 4 vCPUs (Intel Xeon).", "single points in four functionals, with PBE0's charges and bond orders, in the DFT code (1 atoms): 7 s on 4 vCPUs (Intel Xeon).", "PBE0 single points without and with spin–orbit coupling, in the DFT code, 2 runs (17 to 18 atoms): 44 to 129 s each on 8 vCPUs (AMD EPYC).", "CCSD(T) in a triple-zeta basis, and MP2 in a quadruple-zeta one, in the DFT code, 2 runs (17 to 18 atoms): 32 to 77 s each on one H200.", "PBE0 single points without and with spin–orbit coupling, in the DFT code (2 atoms): 3 s on 4 vCPUs (AMD EPYC).", "CCSD(T) in a triple-zeta basis, and MP2 in a quadruple-zeta one, in the DFT code (1 atoms): 4 s on 4 vCPUs (AMD EPYC).", "PBE0-D3(BJ) single points of the two unrelaxed fragments, in the DFT code (17 atoms): 44 s on 8 vCPUs (AMD EPYC)."]}